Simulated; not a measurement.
{"formula": "V6Mo5Ni", "space_group": "Immm", "property": "optical response and colour of a metal", "method": {"name": "r²SCAN", "program": "dft", "known_error": "In our tests on 21 metals, its reflectance near 633 nm missed the measured one by 4 percentage points in the median, but by 19 to 28 in copper, TiN and AuAl₂, and in an earlier test by 38 in VN."}, "notes": ["The spectrum is that of independent particles, without local fields or spin–orbit coupling. The free electrons' damping isn't calculated, but taken as 0.1 eV. The transitions between bands are smeared by 0.1 eV, and their lifetimes, which would smooth peaks and dips, are left out.", "A reflectance is a flat surface's at normal incidence, and the colour is that of its mirror reflection in daylight. They and ε are means over polarisations. The film is free-standing and has that mean ε, and the sunlight is AM1.5G. The sphere is far smaller than the wavelength, and a value for a range is a mean over photon energy.", "The lowest plasmon is taken as the first energy at which ε₁ rises through zero with an ε₂ under 2, or under 5 if that zero is sharp. The strongest peak of energy loss can lie far higher. Over 8 eV ε₁ often grazes zero, so the plasmon can be many eV wide, and another zero could have counted. Its energy hasn't been tested against measurement."], "structure": {"cell": {"a": 4.28, "b": 6.058, "c": 12.883}, "sites": [["V", "4g", 0, 0.2454, 0], ["V", "8l", 0, 0.2521, 0.3327], ["Mo", "2b", 0, 0.5, 0.5], ["Mo", "4i", 0, 0, 0.1679], ["Mo", "4j", 0.5, 0, 0.3394], ["Ni", "2c", 0.5, 0.5, 0]], "relaxed_in": "r²SCAN", "starting_structure": "a guess, made by putting other elements into a known structure and scaling its cell"}, "values": {"unscreened_plasma_energy_of_free_electrons_eV": 4.31, "least_unscreened_plasma_energy_over_polarisations_eV": 4.07, "polarisation_of_plasmon_and_onset": "along b", "lowest_plasmon_eV": 11.2, "interband_onset_eV": null, "reflectance_percent": {"450 nm": 58, "550 nm": 61, "633 nm": 65, "650 nm": 66}, "permittivity_at_633_nm": {"ε1": -8.1, "ε2": 31}, "interband_ε2": {"0.5 eV": 149, "0.75 eV": 92, "1 eV": 83, "1.25 eV": 60, "1.5 eV": 41, "2 eV": 30, "3 eV": 23, "5 eV": 13}, "plasmonic_quality_−ε1/ε2_at_633_nm": 0.26, "colour_CIELAB": {"L*": 83, "a*": 2, "b*": 3, "C*": 4}, "sunlight_absorbed_by_an_opaque_piece_percent": 32, "daylight_through_a_10_nm_film_percent": 15, "width_of_hyperbolic_range_eV": 0.0, "absorption_of_a_small_sphere_in_water_um2_per_um3": {"400 to 700 nm": 10, "700 to 1350 nm": 2.8}, "mean_interband_ε2_from_800_to_2500_nm": 79}, "ground_state": {"method": "r²SCAN", "program": "dft", "energy_above_hull_meV_per_atom": 29, "magnetic_order": "none"}, "notes_on_the_results": {"notes": ["The free electrons' plasma energy is 4.31 eV (4.1 along a, 4.8 along b and 4.1 along c). The plasmon is given for light polarised along b, where the crystal conducts best. That polarisation's ε₁ first rises through zero at 2.57 eV, but with an ε₂ of 24 that is too damped to count as a plasmon. The lowest zero that is sharp, or has little loss, is the plasmon at 11.20 eV.", "For light polarised along b, the ε₂ of the transitions between bands is already over 1 at 0.3 eV, the lowest energy that is looked at, so no onset is given. A clear window, in which it stays under 1 just above the plasmon, is looked for only where the plasmon lies under 5 eV.", "The absorption of a small sphere of it in water has no strong, clear peak between 0.5 and 5 eV, but rises to 32 μm² per μm³ by 5 eV. The sphere's plasmon needs ε₁ near −3.5 and a small ε₂.", "From 2.57 eV to 2.68 eV, ε₁ is negative for one polarisation and positive for another. But to count as hyperbolic it has to be larger in size than ε₂ in both, and no such range is 0.05 eV wide. Within that stretch it comes nearest at 2.64 eV, where ε is −0.89 + 25i along a, 0.40 + 25i along b and −2.5 + 25i along c."]}, "run_times": {"this_property": ["r²SCAN single point with independent-particle optics (12 atoms, 360 k-points, 180-point k-mesh for the optics, 196 bands, k·p interpolation between the k-points): 2.7 min on 4 vCPUs (AMD EPYC)."]}}